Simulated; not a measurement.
{"formula": "Ce2Ga2IBr", "space_group": "P3m1", "property": "magnetic ground state among collinear orders", "method": {"name": "r²SCAN+rVV10", "program": "dft", "known_error": "On compounds of Ce, Yb and the actinides in our tests, it told rightly whether a magnet has a net moment or is an antiferromagnet in 29 of 41, and gave moments to 30 of 43 that have no magnetic order. Its competing phases and elements may have used any of our builds. Put on one zero, their energies agreed within 0.13 meV per atom in nine of ten, but about one magnetic run in fifty ended in another state."}, "notes": ["The moments are spins alone, and a site's is that within a sphere whose radius is about 0.4 of its atom's shortest bond.", "A label such as Ce1 counts that element's sites, in the structure's order.", "r²SCAN leaves the 4f electron of trivalent Ce at the Fermi level, which can make an insulator a metal. A partly filled 4f shell has several states in r²SCAN, and a calculation can end in one that is up to 0.1 eV per atom above the lowest.", "Without a U, r²SCAN+rVV10 can turn an insulating oxide or halide with moments into a metal.", "r²SCAN+rVV10 can give a metal moments that are too large, or that the real one lacks, and can choose the wrong order.", "The moment on Ce is the spin alone, without the orbital moment, which opposes the spin and is usually larger."], "caution": "Some of these results are doubtful; see the notes after them.", "values": {"magnetic_order": "ferrimagnetic", "kind_of_order_is_decided_in_this_method": false, "net_moment_μB_per_formula_unit": 1.02, "magnetisation_T": 0.066, "site_moments_μB": {"Ce1": [1.04, -1.04], "Ce2": [1.02, 1.0]}, "spin_polarisation_at_fermi_level_percent": -6, "list_of_orders": [{"order": "spins opposed in none of the Ce1–Ce2 pairs at 4.24 Å, 2/3 of the Ce1–Ce1 pairs at 4.27 Å and all of the Ce1–Ce2 pairs at 7.11 Å", "energy_meV_per_magnetic_atom": -124}, {"order": "spins opposed in none of the Ce1–Ce2 pairs at 4.24 Å, 2/3 of the Ce1–Ce1 pairs at 4.27 Å and none of the Ce1–Ce2 pairs at 7.11 Å", "energy_meV_per_magnetic_atom": -123}, {"order": "spins opposed in half of the Ce1–Ce2 pairs at 4.24 Å, none of the Ce1–Ce1 pairs at 4.27 Å and half of the Ce1–Ce2 pairs at 7.11 Å", "energy_meV_per_magnetic_atom": -116}, {"order": "spins opposed in all of the Ce1–Ce2 pairs at 4.24 Å, 2/3 of the Ce1–Ce1 pairs at 4.27 Å and all of the Ce1–Ce2 pairs at 7.11 Å", "energy_meV_per_magnetic_atom": -114}, {"order": "parallel spins", "energy_meV_per_magnetic_atom": 0}]}, "structure": {"cell": {"a": 4.269, "c": 11.364}, "sites": [["Ce", "1a", 0, 0, 0], ["Ce", "1a", 0, 0, 0.3734], ["Ga", "1b", "1/3", "2/3", 0.1596], ["Ga", "1c", "2/3", "1/3", 0.2155], ["I", "1b", "1/3", "2/3", 0.5589], ["Br", "1c", "2/3", "1/3", 0.8417]], "relaxed_in": "r²SCAN+rVV10", "starting_structure": "a calculated one from the Open Quantum Materials Database"}, "ground_state": {"method": "r²SCAN+rVV10", "program": "dft", "energy_above_hull_meV_per_atom": 3}, "notes_on_the_results": {"notes": ["By their coarse meshes of k-points, the list's energies can be several meV off.", "The polarisation is averaged over about 0.1 eV, and is negative since it favours the minority spin.", "The magnetic order is undecided, since the states that were compared may fill their orbitals differently. The values are for the one that ends lowest. Spins are opposed in half of the Ce1–Ce2 pairs at 4.24 Å and in 2/3 of the Ce1–Ce1 pairs at 4.27 Å.", "This is the lowest state found from 12 collinear starts. The list's distances and energies, per Ce, are from rougher runs with fewer k-points, on the structure relaxed from parallel spins. The order that ends lowest has half of Ce1–Ce2 at 4.24 Å, 2/3 of Ce1–Ce1 at 4.27 Å and half of Ce1–Ce2 at 7.11 Å opposed. With the two compared states relaxed and with the full k-points, this state lies 125 meV per Ce below parallel spins. The order that is lowest in the list ends 13.7 meV per Ce above this one. The list leaves out further states, from −100 up.", "In our runs on such 4f spins, the parallel order and the best opposed one mostly lie within a few meV, so a difference this large probably comes from another filling of the 4f orbitals. So the order is in doubt.", "The majority spin has a gap of 0.11 eV, with the Fermi level within 0.05 eV of its upper edge.", "A further run with spin–orbit coupling didn't finish.", "The ground state leaves out spin–orbit coupling, which would change its few states at the Fermi level."]}}